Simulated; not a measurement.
{"formula": "KTlAgBr5", "space_group": "C2/c", "property": "Bader charges", "method": {"name": "r²SCAN+rVV10, with Bader's analysis of the density", "program": "our DFT code", "known_error": "In our tests on over 100 crystals, our DFT code's and VASP's mean charges of an element differed by 0.01 e in the median, and by about 0.3 e at most, in perchlorates, where our DFT code's match a calculation with all the electrons."}, "notes": ["Sites are numbered by element in the order of the structure's list, and are given only where an element's atoms differ by 0.05 e or more.", "A Bader charge is not an oxidation state: in a salt it's usually smaller, and in an alloy it also counts how the atoms share the space.", "Our own script averages the atoms' charges, and gives any maximum of the density on a bond between two like atoms of a non-metal or metalloid to those atoms.", "The values leave out spin–orbit coupling.", "The remaining notes are on the crystal's structure and ground state.", "r²SCAN+rVV10 puts Cu's and Ag's filled d levels too high, so such a compound's gap is typically 1 to 2 eV too narrow, and can close."], "structure": {"cell": {"a": 9.596, "b": 12.728, "c": 9.489, "beta": 111.26}, "sites": [["K", "4e", 0, 0.3348, 0.25], ["Tl", "4e", 0, 0.6634, 0.25], ["Ag", "4a", 0, 0, 0], ["Br", "4e", 0, 0.0821, 0.25], ["Br", "8f", 0.1289, 0.2158, 0.6126], ["Br", "8f", 0.1831, 0.4519, 0.9655]], "relaxed_in": "r²SCAN+rVV10", "starting_structure": "a calculated one from the Alexandria database"}, "values": {"mean_charges_e": {"K": 0.87, "Tl": 1.05, "Ag": 0.52, "Br": -0.49}, "charges_of_unlike_sites_e": {"Br1": -0.55, "Br2": -0.48, "Br3": -0.47}, "mean_basin_volumes_Å3": {"K": 23.0, "Tl": 25.0, "Ag": 21.2, "Br": 39.5}}, "ground_state": {"method": "r²SCAN+rVV10", "program": "our DFT code", "energy_above_hull_meV_per_atom": 42, "magnetic_order": "none"}, "run_times": {"this_property": ["Our DFT code, r²SCAN+rVV10 single point with Bader charges (16 atoms, 84 k-points): 23 s on 16 vCPUs (Intel Xeon)."]}}